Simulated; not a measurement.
{"formula": "Hf6ZnGa2", "space_group": "P-62m", "property": "optical response and colour of a metal", "method": {"name": "r²SCAN", "program": "dft", "known_error": "In our tests on 21 metals, its reflectance near 633 nm missed the measured one by 4 percentage points in the median, but by 19 to 28 in copper, TiN and AuAl₂, and in an earlier test by 38 in VN."}, "notes": ["The spectrum is that of independent particles, without local fields or spin–orbit coupling. The free electrons' damping isn't calculated, but taken as 0.1 eV. The transitions between bands are smeared by 0.1 eV, and their lifetimes, which would smooth peaks and dips, are left out.", "A reflectance is a flat surface's at normal incidence, and the colour is that of its mirror reflection in daylight. They and ε are means over polarisations. The film is free-standing and has that mean ε, and the sunlight is AM1.5G. The sphere is far smaller than the wavelength, and a value for a range is a mean over photon energy. The dip is the lowest clear local minimum from 390 to 750 nm, and its place is only rough.", "The lowest plasmon is taken as the first energy at which ε₁ rises through zero with an ε₂ under 2, or under 5 if that zero is sharp. The strongest peak of energy loss can lie far higher. Over 8 eV ε₁ often grazes zero, so the plasmon can be many eV wide, and another zero could have counted. Its energy hasn't been tested against measurement."], "caution": "Some of these results are doubtful; see the notes after them.", "values": {"unscreened_plasma_energy_of_free_electrons_eV": 4.11, "least_unscreened_plasma_energy_over_polarisations_eV": 1.73, "polarisation_of_plasmon_and_onset": "along c", "lowest_plasmon_eV": 16.6, "interband_onset_eV": null, "reflectance_percent": {"450 nm": 48, "550 nm": 56, "633 nm": 58, "650 nm": 58}, "permittivity_at_633_nm": {"ε1": 0.48, "ε2": 25}, "dip_in_reflectance": {"wavelength_nm": 570, "reflectance_percent": 54}, "interband_ε2": {"0.5 eV": 37, "0.75 eV": 23, "1 eV": 18, "1.25 eV": 18, "1.5 eV": 19, "2 eV": 24, "3 eV": 11, "5 eV": 9.7}, "colour_CIELAB": {"L*": 80, "a*": -4, "b*": 7, "C*": 8}, "sunlight_absorbed_by_an_opaque_piece_percent": 43, "daylight_through_a_10_nm_film_percent": 21, "width_of_hyperbolic_range_eV": 0.0, "absorption_of_a_small_sphere_in_water_um2_per_um3": {"400 to 700 nm": 18, "700 to 1350 nm": 5.3}, "mean_interband_ε2_from_800_to_2500_nm": 21}, "structure": {"cell": {"a": 7.692, "c": 3.455}, "sites": [["Hf", "3f", 0.3969, 0, 0], ["Hf", "3g", 0.7323, 0, 0.5], ["Zn", "1a", 0, 0, 0], ["Ga", "2d", "1/3", "2/3", 0.5]], "relaxed_in": "r²SCAN", "starting_structure": "a calculated one from the Alexandria database"}, "ground_state": {"method": "r²SCAN", "program": "dft", "energy_above_hull_meV_per_atom": 56, "magnetic_order": "none"}, "notes_on_the_results": {"notes": ["The free electrons' plasma energy is 4.11 eV (1.7 across c and 6.7 along c). The plasmon is given for light polarised along c, where the crystal conducts best. That polarisation's ε₁ first rises through zero at 1.50 eV, but with an ε₂ of 15 that is too damped to count as a plasmon. The lowest zero that is sharp, or has little loss, is the plasmon at 16.60 eV.", "Up to 8 eV, the mean ε₂ of the transitions between bands has a local peak of 27 at 1.8 eV. For light polarised along c, the ε₂ of the transitions between bands is already over 1 at 0.3 eV, the lowest energy that is looked at, so no onset is given. A clear window, in which it stays under 1 just above the plasmon, is looked for only where the plasmon lies under 5 eV.", "At 633 nm, by axis, ε is 3.9 + 28i across c and −6.3 + 20i along c. Depending on the polarisation, it reflects 57% across c and 60% along c, a contrast of 3 points.", "The absorption of a small sphere of it in water has no strong, clear peak between 0.5 and 5 eV, but rises to 43 μm² per μm³ by 5 eV. The sphere's plasmon needs ε₁ near −3.5 and a small ε₂.", "From 0.47 eV to 1.50 eV, ε₁ is negative for one polarisation and positive for another, and that is the widest of several such stretches. But to count as hyperbolic it has to be larger in size than ε₂ in both, and no such range is 0.05 eV wide. Within that stretch it comes nearest at 1.12 eV, where ε is 13 + 24i across c and −20 + 8.2i along c.", "Its free electrons move almost only along one direction. Such a metal often opens a gap by a Peierls distortion, which needs a larger cell or less symmetry than the relaxation allows."]}, "run_times": {"this_property": ["r²SCAN single point with independent-particle optics (9 atoms, 468 k-points, 182 bands, k·p interpolation between the k-points): 3.2 min on 4 vCPUs (Intel Xeon)."]}}